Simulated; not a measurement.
{"formula": "Na6OSe2", "space_group": "P-3m1", "property": "refractive index and optical absorption", "method": {"name": "r²SCAN by independent particles, moved to HSE06's gap, without excitons, local fields, phonons or spin–orbit coupling", "program": "dft", "known_error": "In our tests on 54 crystals with direct gaps over 1.2 eV, it missed the refractive index measured below the gap by 3% on average, while Abbe numbers were about a quarter too high, and absorption near the edge was often only half the measured."}, "notes": ["The onsets share the error of HSE06's gap. In our tests on 150 semiconductors to which it gave 1 to 4 eV, HSE06 missed the measured gap by 0.3 eV on average, and was up to about 1 eV too narrow in ionic ones.", "The remaining notes are on the crystal's structure and ground state.", "The gap in r²SCAN is typically 20 to 30% too narrow, by our tests."], "caution": "Some of these results are doubtful; see the notes after them.", "values": {"refractive_index_at_long_wavelengths": 1.96, "electronic_permittivity": 3.86, "refractive_index_at_589_nm": 2.09, "refractive_index_at_589_nm_by_polarisation": {"across c": 2.08, "along c": 2.09}, "birefringence_at_long_wavelengths": 0.027, "birefringence_at_589_nm": 0.012, "abbe_number": null, "onset_of_direct_absorption_at_1_per_μm_eV": 2.57, "onset_above_band_gap_eV": 0.05, "onset_of_direct_absorption_at_10_per_μm_eV": 3.62, "direct_absorption_at_589_nm_per_μm": 0, "efficiency_of_an_ideal_solar_cell_0.5_μm_thick_by_direct_absorption_percent": 10.7}, "structure": {"cell": {"a": 6.581, "c": 4.787}, "sites": [["Na", "6i", 0.1727, 0.8273, 0.2268], ["O", "1a", 0, 0, 0], ["Se", "2d", "1/3", "2/3", 0.7261]], "relaxed_in": "r²SCAN", "starting_structure": "a calculated one from the Alexandria database"}, "ground_state": {"method": "r²SCAN", "program": "dft", "energy_above_hull_meV_per_atom": 47, "magnetic_order": "none"}, "notes_on_the_results": {"notes": ["Every transition is moved up by 0.44 eV, which makes the least direct gap 2.54 eV, as in HSE06. The band gap in HSE06 is 2.52 eV, and without phonons nothing is absorbed between the two.", "The transition across r²SCAN's least direct gap, at Γ, is allowed: its Kane energy 2|p|²/m is 3.9 eV, as a mean over polarisations (5.9 across c and 0.00 along c). That is summed over the 2 transitions within about 0.03 eV of the lowest.", "Some polarisation reaches 1 per μm at 2.55 eV, and at 2.92 eV all of them do, a spread of 0.37 eV. By axis, it is first reached at 2.55 eV across c and 2.92 eV along c.", "Up to 10 eV, the mean ε₂, smoothed, has peaks of 5.3 at 5.7 eV, 5.2 at 6.2 eV and 5.8 at 7.5 eV.", "The mean index rises by 0.1767 from 656 to 486 nm, for an Abbe number of 6.2, which doesn't count, since the crystal absorbs at or near those wavelengths.", "Sunlight (AM1.5G) offers 6.0 mA/cm² above the band gap of 2.52 eV, of which a film 500 nm thick on a mirror, with no reflection at its front, absorbs 5.2. With only the radiative loss of a perfect absorber with that gap, a film's efficiency would be 10.7%.", "Spin–orbit coupling, which is left out, narrows the band gap by 0.07 eV, and may move the onsets by as much."]}, "run_times": {"this_property": ["HSE06 single point (9 atoms, 60 k-points): 21 s on 16 vCPUs (Intel Xeon).", "r²SCAN single point with independent-particle optics, 2 runs (9 atoms, 150 k-points): 8 s (1 k-point for the optics, 15 empty bands) and 4.7 min (36 empty bands) on 4 vCPUs (AMD EPYC).", "Together these used 25 vCPU-minutes."]}}